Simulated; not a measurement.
{"formula": "Cs2O2", "space_group": "Immm", "property": "effective masses", "method": {"name": "r²SCAN+rVV10 without spin–orbit coupling or phonons, as the bare bands' conductivity masses, averaged over each edge's carriers at 300 K", "program": "The DFT code and BoltzTraP2 26.3.1", "known_error": "In our tests against HSE06 with spin–orbit coupling, r²SCAN's mean masses were 8% off for the electrons of 12 semiconductors and 13% off for the holes of nine, which were mostly too light."}, "notes": ["A carrier's mass is the harmonic mean over directions.", "The distance to the next band is the least at one k-point, among the states within 0.1 eV of the edge.", "Coordinates of k are in the reciprocal axes of the conventional cell.", "The remaining notes are on the crystal's structure and ground state.", "The gap in r²SCAN+rVV10 is typically 20 to 30% too narrow, by our tests."], "structure": {"cell": {"a": 4.258, "b": 6.384, "c": 7.483}, "sites": [["Cs", "4i", 0, 0, 0.2517], ["O", "4g", 0, 0.383, 0]], "relaxed_in": "r²SCAN+rVV10", "starting_structure": "a measured one from the Crystallography Open Database"}, "values": {"electron_mass_mₑ": 0.6, "electron_masses_by_direction_mₑ": {"along c": 0.55, "along a": 0.56, "along b": 0.7}, "electron_density_of_states_mass_mₑ": 0.93, "effective_density_of_conduction_states_at_300_K_per_cm3": 2.2e+19, "conduction_bottom_at": "near k = (0, 0.2, 0)", "distance_to_the_next_conduction_band_eV": 0.48, "hole_mass_mₑ": 1.7, "hole_masses_by_direction_mₑ": {"along c": 1.3, "along b": 1.6, "along a": 2.9}, "hole_density_of_states_mass_mₑ": 1.7, "effective_density_of_valence_states_at_300_K_per_cm3": 5.7e+19, "valence_top_at": "Γ", "distance_to_the_next_valence_band_eV": 0.58}, "ground_state": {"method": "r²SCAN+rVV10", "program": "dft", "energy_above_hull_meV_per_atom": 0, "magnetic_order": "none"}, "run_times": {"this_property": ["r²SCAN+rVV10 single point with band energies, 5 runs (4 atoms, 96 k-points): from 6 s (bands at 106 k-points) to 8 s (bands at 320 k-points) on 4 vCPUs (AMD EPYC), summing to 38 s.", "BoltzTraP2, band interpolation and Boltzmann transport (4 atoms, 3 bands, 488 irreducible k-points): 6 s on 4 vCPUs (Intel Xeon).", "Together these used 2.9 vCPU-minutes."]}}